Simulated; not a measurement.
{"formula": "V2FeRh", "space_group": "Pmma", "property": "plasma frequency and Fermi velocity", "method": {"name": "r²SCAN", "program": "The DFT code and BoltzTraP2 26.3.1", "known_error": "In our tests on 28 metals, its plasma frequencies missed the measured ones by 13% in the median and were mostly too high, most of all in the magnets Fe and FeSn, at 1.7 and 2.6 times the measured."}, "notes": ["BoltzTraP2 interpolated the bands from 8508 irreducible k-points. The sums over the Fermi surface are at 300 K, without spin–orbit coupling. The plasma frequency is Drude's, unscreened. All electrons are taken to have one mean free path λ, which isn't calculated. Correlations that make electrons heavier are left out.", "These are the figures of the magnetic order that is given, and can change much with that order.", "The remaining notes are on the crystal's structure and ground state.", "r²SCAN puts the magnetic metals Cr, Fe and Co too low in energy beside many of their compounds, so one that has been made can seem unstable, most of all where that element is among its competing phases.", "r²SCAN can give a metal moments that are too large, or that the real one lacks, and can choose the wrong order."], "caution": "The crystal's structure or ground state is in some doubt; see the notes after the results.", "structure": {"cell": {"a": 4.296, "b": 2.875, "c": 8.595}, "sites": [["V", "2e", 0.25, 0, 0.1228], ["V", "2e", 0.25, 0, 0.6494], ["Fe", "2f", 0.25, 0.5, 0.8826], ["Rh", "2f", 0.25, 0.5, 0.3899]], "relaxed_in": "r²SCAN", "starting_structure": "a calculated one from the Alexandria database"}, "values": {"plasma_frequency_eV": 2.75, "rms_fermi_velocity_1e5_m_per_s": 2.16, "resistivity_times_mean_free_path_1e-16_ohm_m2": 15.6, "lowest_plasma_frequency_eV": 1.03, "highest_plasma_frequency_eV": 3.43, "resistivity_times_mean_free_path_along_best_axis_1e-16_ohm_m2": 10.3, "resistivity_times_mean_free_path_along_worst_axis_1e-16_ohm_m2": 90.7}, "ground_state": {"method": "r²SCAN", "program": "dft", "energy_above_hull_meV_per_atom": 124, "magnetic_order": "antiferromagnetic", "kind_of_order_is_decided_in_this_method": false}, "notes_on_the_results": {"notes": ["The plasma frequency is 3.43 eV along b, 3.15 along a and 1.03 along c, with a root mean square of 2.75. On their own k-mesh, these sums have 0.82 states per eV and atom at the Fermi level.", "The resistivity times λ is 10.3 × 10⁻¹⁶ Ω m² along b, 11.9 along a and 90.7 along c, with a harmonic mean of 15.6.", "The remaining notes are on the crystal's structure and ground state.", "The crystal's relaxation moved far from the starting structure.", "The magnetic order is undecided, since the lowest states are too close to rank with confidence."]}, "run_times": {"this_property": ["r²SCAN single point with band energies, 48 runs (16 atoms, 384 k-points, spin-polarised): from 34 s (bands at 321 k-points) to 3.0 min (bands at 340 k-points) on 16 vCPUs, summing to 66 min.", "BoltzTraP2, band interpolation and Boltzmann transport, 4 runs (16 atoms, 36 bands): from 7 s (464 irreducible k-points) to 17 s (1,224 irreducible k-points) on 4 vCPUs (AMD EPYC), summing to 45 s.", "BoltzTraP2, band interpolation and Boltzmann transport, 2 runs (16 atoms, 36 bands): 58 s (3,214 irreducible k-points) and 4.4 min (8,508 irreducible k-points) on 32 vCPUs.", "Together these used 20 vCPU-hours."]}}